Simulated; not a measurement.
{"formula": "Ba2Si3O8", "space_group": "P2_1", "property": "Seebeck coefficient against doping and temperature", "of": {"carriers": "holes"}, "method": {"name": "Boltzmann equation at a constant relaxation time, on r²SCAN's bands with spin–orbit coupling", "program": "The DFT code and BoltzTraP2 26.3.1", "known_error": "In our only tests with gaps over 1 eV in r²SCAN, on three oxides and TiCoSb, whose gaps reach 2.2 eV, it fell short of all 14 measured coefficients, typically by a third. Our checks add no k-points between the lines that a note describes, so a value can occasionally be off by several times what they show, above all where many bands cross near an edge, as in a supercell."}, "notes": ["Each mass is that of one parabolic band with as many holes and the same conductivity or Seebeck coefficient.", "The values without an axis are for grains of all orientations side by side. In so low a symmetry the axes are the conductivity's principal ones, which are found anew at each doping and temperature.", "While one sign of carrier conducts, the coefficient depends on how the relaxation time changes with energy, and not on its length. The second set of values has scattering in proportion to the density of states, which in doped crystals missed measurements by more, nearly always falling short, and sometimes had the wrong sign.", "Doping only moves the Fermi level in the static crystal's bands, which is crude at 10²¹ per cm³. Phonon drag and polarons are left out, and whether the crystal can be so doped or so heated isn't calculated.", "The remaining notes are on the crystal's structure and ground state.", "The gap in r²SCAN is typically 20 to 30% too narrow, by our tests."], "caution": "Some of these results are doubtful; see the notes after them.", "structure": {"cell": {"a": 12.47, "b": 4.693, "c": 13.992, "beta": 93.49}, "sites": [["Ba", "2a", 0.0819, 0, 0.1107], ["Ba", "2a", 0.083, 0.9547, 0.6112], ["Ba", "2a", 0.356, 0.4678, 0.5308], ["Ba", "2a", 0.3568, 0.4554, 0.0329], ["Si", "2a", 0.1498, 0.0221, 0.3886], ["Si", "2a", 0.1506, 0.9311, 0.8884], ["Si", "2a", 0.2236, 0.4323, 0.7752], ["Si", "2a", 0.224, 0.5289, 0.2758], ["Si", "2a", 0.4715, 0.5256, 0.812], ["Si", "2a", 0.475, 0.5268, 0.3123], ["O", "2a", 0.0293, 0.9531, 0.4153], ["O", "2a", 0.0309, 0.0097, 0.9152], ["O", "2a", 0.1409, 0.6031, 0.8424], ["O", "2a", 0.1469, 0.356, 0.3475], ["O", "2a", 0.184, 0.8576, 0.2898], ["O", "2a", 0.1898, 0.1003, 0.7923], ["O", "2a", 0.213, 0.4494, 0.1659], ["O", "2a", 0.2135, 0.499, 0.6644], ["O", "2a", 0.2352, 0.9539, 0.9787], ["O", "2a", 0.2347, 0.9815, 0.4778], ["O", "2a", 0.3428, 0.49, 0.8272], ["O", "2a", 0.3457, 0.4971, 0.3253], ["O", "2a", 0.4649, 0.9468, 0.5886], ["O", "2a", 0.4657, 0.9443, 0.0901], ["O", "2a", 0.4962, 0.8587, 0.7855], ["O", "2a", 0.4986, 0.3592, 0.7136]], "relaxed_in": "r²SCAN", "starting_structure": "a calculated one from the Materials Project"}, "values": {"net_doping_per_cm3": [1e+18, 1e+19, 1e+20, 1e+21], "seebeck_coefficient_microvolt_per_K": {"300 K": [717, 518, 321, 130], "600 K": [772, 574, 375, 175], "900 K": [802, 604, 406, 206]}, "seebeck_coefficient_with_scattering_by_density_of_states_microvolt_per_K": {"300 K": [669, 471, 274, 91], "600 K": [749, 551, 353, 158], "900 K": [793, 595, 397, 201]}, "seebeck_coefficient_by_axis_microvolt_per_K": {"best conducting": {"300 K": [729, 531, 333, 136], "600 K": [772, 573, 375, 172], "900 K": [795, 597, 398, 197]}, "second": {"300 K": [676, 478, 281, null], "600 K": [null, null, null, null], "900 K": [null, null, null, null]}, "third": {"300 K": [747, 549, 350, 116], "600 K": [748, 549, 349, 142], "900 K": [790, 592, 394, 200]}}, "conductivity_over_relaxation_time_1e18_per_ohm_m_s": {"300 K": [0.00081, 0.0081, 0.078, 0.59], "600 K": [0.00042, 0.0042, 0.042, 0.36], "900 K": [0.0003, 0.003, 0.029, 0.27]}, "conductivity_over_relaxation_time_by_axis_1e18_per_ohm_m_s": {"best conducting": {"300 K": [0.0013, 0.013, 0.13, 1.0], "600 K": [0.00072, 0.0072, 0.071, 0.62], "900 K": [0.0005, 0.005, 0.049, 0.45]}, "second": {"300 K": [0.0007, 0.007, 0.066, null], "600 K": [null, null, null, null], "900 K": [null, null, null, null]}, "third": {"300 K": [0.0004, 0.004, 0.039, 0.3], "600 K": [0.00021, 0.0021, 0.021, 0.16], "900 K": [0.00014, 0.0014, 0.013, 0.11]}}, "fermi_level_below_the_valence_band_top_eV": {"300 K": [-0.17, -0.11, -0.05, 0.01], "600 K": [-0.4, -0.28, -0.16, -0.03], "900 K": [-0.63, -0.45, -0.27, -0.08]}, "conductivity_mass_in_electron_masses": {"300 K": [35, 35, 36, 48], "600 K": [67, 67, 68, 78], "900 K": [95, 95, 96, 110]}, "seebeck_mass_in_electron_masses": {"300 K": [5.6, 5.6, 5.6, 5.0], "600 K": [4.3, 4.3, 4.3, 3.9], "900 K": [3.6, 3.6, 3.6, 3.4]}, "highest_power_factor_over_relaxation_time_1e10_W_per_m_K2_s": {"300 K": 1.2, "600 K": 1.1, "900 K": 1.1}, "doping_at_that_power_factor_per_cm3": {"300 K": 5e+20, "600 K": 8e+20, "900 K": 1e+21}, "seebeck_coefficient_at_that_power_factor_microvolt_per_K": {"300 K": 192, "600 K": 199, "900 K": 206}, "gap_of_these_bands_eV": 5.2}, "ground_state": {"method": "r²SCAN", "program": "dft", "energy_above_hull_meV_per_atom": 0, "magnetic_order": "none"}, "notes_on_the_results": {"notes": ["The holes are so heavy that they may hop rather than move in bands, which the calculation assumes.", "The bands have a gap of 5.20 eV, against a gap of 5.20 eV without spin–orbit coupling.", "The sums count the calculated bands' states within 1.2 eV of the band edges, with BoltzTraP2's limit on the Fermi function's argument (fd._FD_XMAX) set to 60. For the second set, our script finds the mean squared velocity at each energy in bins of 0.005 meV, on up to eight randomly shifted k-meshes.", "BoltzTraP2 interpolated the bands from 419 k-points that symmetry leaves distinct, and misses further points near the edges by about 1 meV. The crystal's lattice planes lie up to 14.0 Å apart, so each k-point near a band edge was put on a line of 16 across the zone, at right angles to those planes. As a check, the sums were repeated with lines of half as many, and with a Fourier series that is smoother from one line to the next, each time with other random shifts. That changes the given tables of Seebeck coefficients and conductivities by 5% or less, with a coefficient's size taken as at least 86 μV/K and at most 500. Any that it changes by over 5%, or doesn't give, is null, as is an axis's coefficient wherever its conductivity is. So is any mass or power factor that rests on one, or itself changes by over 10%, or whose best doping isn't settled.", "The highest power factor is sought among the dopings of 10¹⁷ to 10²¹ per cm³ that give the coefficient the carriers' own sign, and leave the Fermi level within 0.5 eV of the gap. At 900 K it is still rising at one of those limits."]}, "run_times": {"this_property": ["r²SCAN+SOC single point with band energies, 3 runs (52 atoms, 12 k-points): from 1.7 min (bands at 18 k-points) to 5.0 min (bands at 47 k-points) on 16 vCPUs (AMD EPYC), summing to 11 min.", "r²SCAN+SOC single point with band energies, 3 runs (52 atoms, 12 k-points): from 9.0 min (bands at 110 k-points) to 18 min (bands at 111 k-points) on 16 vCPUs (Intel Xeon), summing to 42 min.", "BoltzTraP2, band interpolation and Boltzmann transport, 3 runs (52 atoms, 70 bands): from 55 s (213 irreducible k-points) to 74 s (419 irreducible k-points) on 4 vCPUs (Intel Xeon), summing to 3.2 min.", "Together these used 14 vCPU-hours."]}}